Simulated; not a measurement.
{"formula": "BaS", "space_group": "Fm-3m", "property": "lattice thermal conductivity", "of": {"temperature_K": 300}, "method": {"name": "the phonons' Boltzmann equation with three-phonon, four-phonon and isotope scattering, and wave-like tunnelling between branches, on forces from r²SCAN+rVV10", "program": "The DFT code, phono3py 4.13 and FourPhonon 1.3, with our own scripts for the force constants", "known_error": "In our test of r²SCAN near 300 K on 44 crystals that are bonded in three dimensions, it lay typically 13% above single crystals' measured values and 50% above polycrystals', and one in ten was off by a factor of 2."}, "notes": ["The conductivity is a mean over directions, for the perfect lattice as it is at 0 K, whether or not that survives to this temperature.", "The force constants were fitted to the forces in 72 randomly displaced supercells, with Born charges found by perturbation theory with r²SCAN.", "The strongest bonds set the cubic forces' share, which says little of a loosely held atom.", "The carriers' medians are weighted by the heat that each mode carries, and that of the free path needn't be the product of the other two. These medians follow whichever modes still carry the heat, so more scattering can raise them.", "Branches are counted from the lowest at each wavevector.", "The phonons' mesh has 9,261 wavevectors, and a listed mode's share of the heat is that of all its equivalent wavevectors together. The modes nearest Γ also stand for the longer waves that the mesh misses, so their shares, and those of the lowest frequencies, depend on the mesh.", "Tunnelling between branches is in the conductivity, and is left out of the shares of the heat and of the medians.", "The grains' walls are taken to scatter every phonon.", "Wavevectors q are in the reciprocal axes of the conventional cell.", "The remaining notes are on the crystal's structure and ground state.", "The gap in r²SCAN+rVV10 is typically 20 to 30% too narrow, by our tests."], "values": {"conductivity_W_per_m_K": 8.4, "isotopically_pure_conductivity_W_per_m_K": 8.4, "conductivity_in_100_nm_grains_W_per_m_K": 3.8, "frequency_below_which_heat_is_carried_in_100_nm_grains_cm-1": {"50%": 66, "90%": 115}, "percent_of_heat_by_the_lowest_three_branches_in_100_nm_grains": 93, "lattice_thermal_diffusivity_mm2_per_s": 6.8, "isochoric_heat_capacity_MJ_per_m3_K": 1.22, "heat_carriers": {"median_free_path_nm": 120, "median_speed_km_per_s": 2.1, "median_lifetime_ps": 47, "percent_of_heat_capacity_that_carries_half_the_heat": 0.67}, "frequency_below_which_heat_is_carried_cm-1": {"50%": 35, "90%": 89}, "percent_of_heat_by_frequency_cm-1": {"0 to 20": 32, "20 to 40": 23, "40 to 60": 14, "60 to 80": 17, "80 to 100": 5, "100 to 120": 5, "over 120": 4}, "percent_of_heat_by_branch": {"1": 40, "2": 24, "3": 33, "4": 0, "5": 0, "6": 3}, "modes_that_carry_the_most_heat": [{"branch": 3, "at": "q = (1/21, 1/21, 1/21)", "equivalent_wavevectors": 8, "frequency_cm-1": 17, "speed_km_per_s": 4.0, "lifetime_ps": 860, "percent_of_heat": 16.8}, {"branch": 1, "at": "q = (2/21, 0, 0)", "equivalent_wavevectors": 6, "frequency_cm-1": 10, "speed_km_per_s": 2.0, "lifetime_ps": 1200, "percent_of_heat": 4.0}, {"branch": 2, "at": "q = (2/21, 0, 0)", "equivalent_wavevectors": 6, "frequency_cm-1": 10, "speed_km_per_s": 2.0, "lifetime_ps": 1200, "percent_of_heat": 4.0}, {"branch": 1, "at": "q = (2/21, 2/21, 0)", "equivalent_wavevectors": 12, "frequency_cm-1": 15, "speed_km_per_s": 2.0, "lifetime_ps": 680, "percent_of_heat": 3.9}, {"branch": 1, "at": "q = (4/21, 2/21, 0)", "equivalent_wavevectors": 24, "frequency_cm-1": 23, "speed_km_per_s": 2.0, "lifetime_ps": 360, "percent_of_heat": 3.1}, {"branch": 2, "at": "q = (1/7, 1/21, 1/21)", "equivalent_wavevectors": 24, "frequency_cm-1": 20, "speed_km_per_s": 2.8, "lifetime_ps": 88, "percent_of_heat": 1.7}, {"branch": 1, "at": "q = (1/7, 1/21, 1/21)", "equivalent_wavevectors": 24, "frequency_cm-1": 19, "speed_km_per_s": 2.4, "lifetime_ps": 110, "percent_of_heat": 1.6}, {"branch": 3, "at": "q = (2/21, 2/21, 2/21)", "equivalent_wavevectors": 8, "frequency_cm-1": 35, "speed_km_per_s": 4.0, "lifetime_ps": 99, "percent_of_heat": 1.3}], "heat_capacity_weighted_anharmonic_linewidth_percent_of_frequency": 2.4, "cubic_forces_at_classical_thermal_displacements_percent_of_harmonic": 18, "four_phonon_percent_of_heat_carrying_phonons_scattering": 11, "tunnelling_percent_of_conductivity": 1}, "structure": {"cell": {"a": 6.392}, "sites": [["Ba", "4a", 0, 0, 0], ["S", "4b", 0.5, 0.5, 0.5]], "relaxed_in": "r²SCAN+rVV10", "starting_structure": "a measured one from the Crystallography Open Database"}, "ground_state": {"method": "r²SCAN+rVV10", "program": "dft", "energy_above_hull_meV_per_atom": 0, "magnetic_order": "none"}, "notes_on_the_results": {"notes": ["The conductivity would be 14% higher without four-phonon scattering, and unchanged in the relaxation-time approximation.", "Our own correction for the longest sound waves, which phono3py's mesh samples poorly, gives 12% of the conductivity.", "By the fitted force constants, the lowest optical mode at Γ is 152 cm⁻¹, with 81% of its kinetic energy on S and 19% on Ba; and the lowest mode of the waves that double the cell, at X, is 64 cm⁻¹, moving the atoms mostly across the wavevector, with 86% of its kinetic energy on Ba and 14% on S.", "A separate calculation of its harmonic spectrum, by frozen waves, found no imaginary mode at its own wavevectors."]}, "run_times": {"this_property": ["Drawing of randomly displaced supercells: 1 s on 4 vCPUs (AMD EPYC).", "r²SCAN+rVV10 single point, 52 runs: from 6 s (30 atoms, 8 k-points) to 25 s (28 atoms, 12 k-points) on 16 vCPUs, summing to 8.1 min.", "r²SCAN+rVV10 single point, 24 runs: from 10 s (16 atoms, 12 k-points) to 18 s (26 atoms, 8 k-points) on 4 vCPUs (AMD EPYC), summing to 6.0 min.", "r²SCAN DFPT permittivity and Born charges with their ground state (2 atoms, 6×6×6 k-mesh, further k-points of its own for the field's response): 8 s on 4 vCPUs (AMD EPYC).", "phono3py and FourPhonon, phonon Boltzmann transport with three-phonon scattering and randomly sampled four-phonon processes, after a fit of force constants to given forces (2 atoms, 9,261 three-phonon q-points): 72 s on 16 vCPUs (AMD EPYC).", "Together these used 2.9 vCPU-hours."]}}